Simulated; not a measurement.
{"formula": "C15H15NO8", "space_group": "P-1", "property": "point defect", "of": {"defect": "N vacancy"}, "method": {"name": "r²SCAN+rVV10 supercell at one k-point, searched from several starting structures in PBEsol, corrected for its size, and set against HSE06's band edges", "program": "VASP 6.6.1, with our DFT code for the band edges and the permittivity, and pydefect 0.10.1 for the correction", "known_error": "Seven anion vacancies' levels were 0.6 eV from measured ones on average; formation energies were 0.5 eV off for Schottky and Frenkel pairs, nearly all in halides, and a like calculation of neutral oxygen vacancies was 0.8 eV off."}, "notes": ["Charges from +3 to −1 were calculated, in a supercell of 156 atoms whose images lie 9.1 Å apart. There, at one mean-value k-point, away from Γ, VASP relaxed 15 defect structures with PBEsol, and then, with r²SCAN+rVV10, the best at each charge that the defect held. A relaxation stops, often at its first step in the second functional, once it is predicted to gain under 4 meV more in the first or 8 meV in the second, and that gain is counted. One that runs out of steps may have up to 50 meV left. The size correction (after Kumagai and Oba) uses a static permittivity of 2.9 to 3.7 by axis.", "The remaining notes are on the crystal's structure and ground state.", "In a crystal of molecules, the gap in r²SCAN+rVV10 was typically 35 to 45% narrower than by G₀W₀ in our tests."], "caution": "Some of these results are doubtful; see the notes after them.", "structure": {"cell": {"a": 7.743, "b": 7.926, "c": 13.184, "alpha": 75.27, "beta": 75.21, "gamma": 70.94}, "sites": [["C", "2i", 0.0392, 0.0692, 0.2931], ["C", "2i", 0.0874, 0.9782, 0.1975], ["C", "2i", 0.1071, 0.752, 0.888], ["C", "2i", 0.1365, 0.6329, 0.9923], ["C", "2i", 0.144, 0.5341, 0.656], ["C", "2i", 0.1679, 0.8227, 0.6895], ["C", "2i", 0.171, 0.4119, 0.5912], ["C", "2i", 0.2009, 0.6928, 0.6156], ["C", "2i", 0.2184, 0.7198, 0.7949], ["C", "2i", 0.2546, 0.4504, 0.4848], ["C", "2i", 0.2828, 0.7288, 0.5079], ["C", "2i", 0.2948, 0.8836, 0.1625], ["C", "2i", 0.31, 0.6078, 0.4416], ["C", "2i", 0.3314, 0.3818, 0.0843], ["C", "2i", 0.3964, 0.1269, 0.8454], ["H", "2i", 0.0203, 0.7892, 0.1594], ["H", "2i", 0.0704, 0.9664, 0.3637], ["H", "2i", 0.0786, 0.5055, 0.7394], ["H", "2i", 0.1262, 0.1598, 0.2794], ["H", "2i", 0.1284, 0.2889, 0.6227], ["H", "2i", 0.2239, 0.3116, 0.1141], ["H", "2i", 0.253, 0.9169, 0.6521], ["H", "2i", 0.3259, 0.8522, 0.4758], ["H", "2i", 0.3444, 0.6086, 0.7965], ["H", "2i", 0.3328, 0.4572, 0.1422], ["H", "2i", 0.3252, 0.0688, 0.8082], ["H", "2i", 0.3762, 0.6321, 0.3585], ["H", "2i", 0.356, 0.2746, 0.8244], ["H", "2i", 0.3665, 0.0867, 0.9321], ["H", "2i", 0.4665, 0.2875, 0.0635], ["O", "2i", 0.0198, 0.649, 0.0742], ["O", "2i", 0.0164, 0.1422, 0.7825], ["O", "2i", 0.0535, 0.111, 0.101], ["O", "2i", 0.2399, 0.1785, 0.4592], ["O", "2i", 0.2967, 0.5052, 0.9857], ["O", "2i", 0.3447, 0.7684, 0.108], ["O", "2i", 0.3636, 0.3502, 0.3243], ["O", "2i", 0.4069, 0.9457, 0.1948], ["N", "2i", 0.288, 0.3178, 0.4182]], "relaxed_in": "r²SCAN+rVV10", "starting_structure": "a measured one from the Crystallography Open Database"}, "values": {"host_band_gap_eV": 3.27, "stable_charges": [0, -1], "transition_levels": [{"charges": "0/-1", "above_valence_band_eV": 2.92, "below_conduction_band_eV": 0.35}], "formation_energy_with_fermi_level_at_valence_band_top_eV": {"+1": 0.69, "0": 0.63, "-1": 3.55}, "formation_energy_with_fermi_level_in_mid_gap_eV": 0.63, "growth_for_these_energies": {"chemical_potentials_from_elements_at_0_K_eV": {"N": -0.61}, "in_equilibrium_with": ["the phases into which the crystal would decompose, in its place", "elemental C", "solid H₂O from the Materials Project", "solid NH₄HCO₃ from the Materials Project", "solid CO₂ from the Materials Project"]}, "unpaired_electrons": {"0": 1, "-1": 0}, "capture_of_a_carrier": {"charge_before": -1, "captures": "hole", "zero_phonon_line_eV": 2.92, "relaxation_energy_eV": 0.39, "mean_phonon_energy_meV": 98, "huang_rhys_factor": null, "classical_barrier_to_nonradiative_capture_eV": 4.14, "emission_peak_if_radiative_eV": 2.54, "emission_width_at_300_K_eV": 0.47}}, "ground_state": {"method": "r²SCAN+rVV10", "program": "our DFT code", "energy_above_hull_meV_per_atom": 325, "magnetic_order": "none"}, "notes_on_the_results": {"notes": ["Aligned by the mean electrostatic potential, HSE06's valence-band top lies 0.51 eV below r²SCAN+rVV10's, and its conduction-band bottom 0.45 eV above r²SCAN+rVV10's, whose gap is 2.30 eV with the supercell's settings. Unless it is said below, a deep level stays put while those edges move, so its depth changes by that edge's shift.", "No positive state was found to be stable in the gap (though the crossing (+1/0) lies only 0.06 eV inside the valence band).", "At a charge of 0, with one unpaired electron and 71% of the atoms' spin on two O, one O atom nearby moves 1.0 Å, into the empty site, and then has 1 O at 1.34 Å and 1 C at 1.39 Å. At a charge of −1, one O atom nearby moves 1.1 Å, into the empty site, and then has 1 C at 1.35 Å and 1 O at 1.44 Å.", "By these energies the crystal can't form from H₂, N₂ and O₂ at 1000 K and 1 bar (−0.71 eV for H, −1.03 eV for N and −1.10 eV for O), so, of the growths that its competing phases allow, the one that needs the least of those gases is taken, whether or not it is the best. These energies put the crystal 325 meV per atom above its competing phases of other formulas, so it is taken as level with them, which narrows the chemical potentials' range or fixes them.", "At a charge of −1 the defect can capture a hole from the valence-band top, which frees 2.92 eV. The atoms then move, by 3.0 amu^½ Å in mass-weighted distance, and give 0.39 eV to phonons, so the emission peaks at 2.54 eV. Of that relaxation, 0.11 eV is the correction for the cell's size, mostly for the ions' polarisation beyond it. The motion and its forces are only those within the cell. By the forces that set off that motion, the phonons' mean energy is 98 meV, and so the Huang–Rhys factor is 3.9. That makes the band 0.46 eV wide at half its height in the cold, and 0.47 eV at 300 K. The two states' parabolas cross 4.1 eV up, which is the classical barrier to capture without light. Any error in HSE06's gap passes into these energies. Stiff modes rule the phonons' mean energy, and far softer ones the atoms' motion, so that Huang–Rhys factor can't be trusted. The hole is taken from its band's edge, though by this method it first traps itself in this crystal, by 0.49 eV, which would lower the zero-phonon line by as much. In our tests in GaN, this method's emission peaks were 0.15 to 0.9 eV too low.", "No growth is in equilibrium with so unstable a crystal. Its own atoms' chemical potentials are on average 0.32 eV higher than those that are used, and one element's may be many times that, which would shift the formation energies, but not the levels.", "The level (0/−1) lies inside r²SCAN's own conduction band, and would leave the gap if it moved with that edge to HSE06's. By this method, the last electron at a charge of −1 is bound hardly more deeply, if at all, than one that traps itself in the perfect crystal, which gains perhaps 0.28 eV with its self-interaction avoided. So it may belong or pass to the host, and that charge may not be stable. Only the nearest neighbours are listed, so longer bonds may be left out. HSE06 often makes so wide a gap too narrow, by a few tenths of an eV or, in the widest, by over 2 eV, so levels may lie further from one edge or both than is given, and one just inside the true gap may be missed. The edges' error also passes into the formation energies of charged states, and of those with a shallow or localised carrier."]}, "run_times": {"this_property": ["Our DFT code, r²SCAN single point, 2 runs (78 atoms): 13 s (18 k-points) and 26 s (75 k-points) on 16 vCPUs.", "Our DFT code, r²SCAN single point with band energies, 3 runs (78 atoms): from 31 s (18 k-points, bands at 60 k-points) to 48 s (18 k-points, bands at 96 k-points) on 16 vCPUs (Intel Xeon), summing to 2.0 min.", "Our DFT code, HSE06 single point with band energies (78 atoms, 12 k-points, bands at 3 k-points): 6.3 min on 32 vCPUs (Intel Xeon).", "Our DFT code, r²SCAN DFPT Γ-point phonons, permittivity and Born charges with their ground state (78 atoms, 24 k-points, further k-points of its own for the field's response): 11 min on 16 vCPUs (Intel Xeon).", "pydefect, finite-size charge corrections, 15 runs: 2 to 5 s each on 4 vCPUs, summing to 51 s.", "Its runs, timed or not, include those on the perfect crystal, and any on an element, but not those behind its hull of competing phases."]}}